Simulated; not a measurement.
{"formula": "Cr2FeNi9", "space_group": "P4/mmm", "property": "orbital make-up of the electronic states", "method": {"name": "r²SCAN, with Löwdin's projections of the states", "program": "our DFT code", "known_error": "In our tests on 61 crystals, our DFT code and VASP agreed within 0.05 eV on a centre and 1 point on a share nine times in ten, but another choice of orbitals often changes a share by 10 to 60% of itself, and typically moves a centre by 0.1 eV, or by 0.3 for an early metal's d and 0.7 for a metal's p."}, "notes": ["Our DFT code projects the states on free atoms' orbitals, made orthogonal by Löwdin's method, and our own script averages over energy, so counts and shares are approximate.", "A shell's centre is the mean energy of the middle 80% of its filled states, over all its element's atoms, and its marks are the means around their 10% and 90% points. Its count includes its share of the bonds, so a formally empty shell has one too.", "Energies are from the Fermi level, and states are counted down to −12 eV, or −17 for Cr 3d. A shell may have gaps between its marks, so its centre is a mean and needn't be a level. Weight in a distant band can pull a mark far out, and the centre too.", "Densities of states are of both spins, and are converged to about 5%, except beside narrow peaks and in dips. Those at the Fermi level are averaged over about 0.1 eV, so beside a steep edge they take in its tail.", "The rest of the states lies in shells that aren't named, such as most elements' outer s, or in no orbital, as between the atoms. Most metals' empty p shells aren't projected on, so their neighbours' counts and shares take in part of that weight.", "The remaining notes are on the crystal's structure and ground state.", "r²SCAN puts the magnetic metals Cr, Fe and Co too low in energy beside many of their compounds, so one that has been made can seem unstable, most of all where that element is among its competing phases.", "r²SCAN can give a metal moments that are too large, or that the real one lacks, and can choose the wrong order."], "structure": {"cell": {"a": 3.528, "c": 10.594}, "sites": [["Cr", "2g", 0, 0, 0.3341], ["Fe", "1a", 0, 0, 0], ["Ni", "1c", 0.5, 0.5, 0], ["Ni", "2e", 0, 0.5, 0.5], ["Ni", "2h", 0.5, 0.5, 0.3318], ["Ni", "4i", 0, 0.5, 0.1635]], "relaxed_in": "r²SCAN", "starting_structure": "a calculated one from the Alexandria database"}, "values": {"filled_shells": {"Cr 3d": {"electrons_per_atom": 5.2, "centre_eV": -2.01, "lower_mark_eV": -4.5, "upper_mark_eV": -0.3}, "Fe 3d": {"electrons_per_atom": 6.6, "centre_eV": -3.71, "lower_mark_eV": -5.4, "upper_mark_eV": -1.3}, "Ni 3d": {"electrons_per_atom": 8.8, "centre_eV": -2.29, "lower_mark_eV": -4.1, "upper_mark_eV": -0.8}}, "states_at_the_fermi_level_per_eV_per_atom": 0.96, "mean_states_per_eV_per_atom_in_ranges_from_the_fermi_level": {"−1.5 to 0 eV": 1.63, "−0.3 to 0 eV": 0.96, "0 to 0.3 eV": 0.9, "0 to 1.5 eV": 0.68}, "shares_at_the_fermi_level_percent": {"Ni 3d": 63, "Cr 3d": 28, "Fe 3d": 1, "the rest": 7}, "states_at_the_fermi_level_per_eV_per_atom_of_its_element": {"Cr 3d": 1.61, "Fe 3d": 0.17, "Ni 3d": 0.81}}, "ground_state": {"method": "r²SCAN", "program": "our DFT code", "energy_above_hull_meV_per_atom": 21, "magnetic_order": "ferromagnetic"}, "notes_on_the_results": {"notes": ["Within 1.5 eV of the Fermi level the density of states, per eV and atom and averaged over about 0.1 eV, is highest (2.65) at the lower end of that range. Within 1.5 eV of the Fermi level it is lowest (0.40) at +1.40 eV."]}, "run_times": {"this_property": ["Our DFT code, r²SCAN single point with density of states (12 atoms, 400 k-points, 2,527-point k-mesh for the density of states, spin-polarised): 68 s on 16 vCPUs (AMD EPYC)."]}}